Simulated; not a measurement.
{"formula": "Mg2NF", "space_group": "I4_1/amd", "property": "point defect", "of": {"defect": "S on F's site"}, "method": {"name": "HSE06 supercell at one k-point, with the atoms held where r²SCAN left them after a search in PBEsol, and corrected for its size", "program": "VASP 6.6.1, with our DFT code for the band gap and the permittivities, and pydefect 0.10.1 for the correction", "known_error": "Only two deep acceptors' levels were checked, which were 0.06 and 0.13 eV deeper than measured; it binds localised holes less deeply than our study in r²SCAN, by up to 2 eV in the widest gaps."}, "notes": ["Charges from +3 to −1 were calculated, in a supercell of 72 atoms whose images lie 10.1 Å apart. There, at one mean-value k-point, away from Γ, VASP relaxed 18 defect structures with PBEsol, and then, with r²SCAN, the best at each charge that the defect held. A relaxation stops, often at its first step in the second functional, once it is predicted to gain under 4 meV more in the first or 8 meV in the second, and that gain is counted. One that runs out of steps may have up to 50 meV left. The size correction (after Kumagai and Oba) uses a static permittivity of 9.0 to 12.5 by axis.", "Only the nearest neighbours are listed, so longer bonds may be left out.", "The remaining notes are on the crystal's structure and ground state.", "The gap in r²SCAN is typically 20 to 30% too narrow, by our tests."], "caution": "Some of these results are doubtful; see the notes after them.", "structure": {"origin_choice": 2, "cell": {"a": 4.173, "c": 10.054}, "sites": [["Mg", "8e", 0, 0.25, 0.0874], ["N", "4a", 0, 0.75, 0.125], ["F", "4b", 0, 0.25, 0.375]], "relaxed_in": "r²SCAN", "starting_structure": "a calculated one from the Materials Project"}, "values": {"host_band_gap_eV": 3.6, "stable_charges": [0, -1], "further_charges_may_be_stable": true, "transition_levels": [{"charges": "0/-1", "above_valence_band_eV": 0.92, "below_conduction_band_eV": 2.68}]}, "ground_state": {"method": "r²SCAN", "program": "our DFT code", "energy_above_hull_meV_per_atom": 4, "magnetic_order": "none"}, "notes_on_the_results": {"notes": ["VASP then ran HSE06 on three of the defect's structures and on the perfect cell, with the atoms held. Those are the states that were stable in r²SCAN or might become so, and the hybrid hasn't tested any other charge. The valence-band top is the perfect cell's highest level, moved by r²SCAN's step from its k-point to the true top, and the gap of 3.6 eV is HSE06's by our DFT code.", "As the Fermi level rises through the gap, the defect's charge goes from 0 to −1. (0/−1) lies 0.92 eV above the valence-band top and 2.68 eV below the conduction-band bottom. No positive state was found to be stable in the gap (but no starting structure put a second hole into the first one's distortion).", "Counting from the valence-band top, the study from r²SCAN's energies, in the same gap, has (0/−1) at 1.41 eV. That study's energy at a charge of 0 isn't plain r²SCAN's, whose self-interaction tends to spread a carrier. The trapped hole's energy is taken from its orbital, as calculated in the same structure without that carrier.", "At a charge of −1, it has 6 Mg at 2.29 to 2.73 Å, where F had 6 Mg at 2.12 to 2.89 Å. At a charge of 0, with one unpaired electron and 89% of the atoms' spin on two N and one S, it has 6 Mg at 2.30 to 2.77 Å, where F had 6 Mg at 2.12 to 2.89 Å.", "With self-interaction taken out, the study in r²SCAN traps a hole 1.41 eV from the valence-band top, at a charge of 0. Methods can differ by half an eV or more on such a carrier, even on one structure.", "At a charge of +1, r²SCAN's own state would be stable. It is left out, since this method can't put a further hole's energy on the same footing as the trapped first one's, so the defect may well turn positive.", "HSE06 often makes so wide a gap too narrow, by a few tenths of an eV or, in the widest, by over 2 eV, so levels may lie further from one edge or both than is given, and one just inside the true gap may be missed."]}, "run_times": {"this_property": ["Our DFT code, r²SCAN single point (8 atoms, 128 k-points): 5 s on 4 vCPUs (AMD EPYC).", "Our DFT code, HSE06 single point with band energies (8 atoms, 147 k-points, bands at 2 k-points): 20 s on 16 vCPUs (AMD EPYC).", "Our DFT code, r²SCAN single point with band energies (8 atoms, 243 k-points, bands at 4 k-points): 4 s on 4 vCPUs (AMD EPYC).", "Our DFT code, r²SCAN DFPT Γ-point phonons, permittivity and Born charges with their ground state (8 atoms, 200 k-points, further k-points of its own for the field's response): 12 s on 16 vCPUs (AMD EPYC).", "pydefect, finite-size charge corrections, 29 runs: 2 to 4 s each on 4 vCPUs, summing to 75 s.", "Its runs, timed or not, include those on the perfect crystal, and the semilocal search for the defect's structures."]}}